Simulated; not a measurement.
{"formula": "Ga2Ti5N3", "space_group": "R-3m", "property": "electric field gradients and quadrupole couplings", "method": {"name": "r²SCAN", "program": "dft", "known_error": "In our tests on 74 crystals, 83 quadrupole couplings of various elements lay typically 10% from the measured ones, and within 25% four times in five, though small ones can be far off."}, "notes": ["The gradients are for atoms at rest. Vzz is the tensor's principal value of largest size. A coupling is the size of eQVzz/h, for the isotope's tabulated quadrupole moment Q (Stone, IAEA, INDC(NDS)-0833, 2021). A site's number counts its element's sites in the structure's order."], "structure": {"cell": {"a": 2.998, "c": 47.041}, "sites": [["Ga", "6c", 0, 0, 0.0961], ["Ti", "3a", 0, 0, 0], ["Ti", "6c", 0, 0, 0.1912], ["Ti", "6c", 0, 0, 0.283], ["N", "3b", 0, 0, 0.5], ["N", "6c", 0, 0, 0.3598]], "relaxed_in": "r²SCAN", "starting_structure": "a calculated one, made by putting other elements into a structure from the Materials Project or the Crystallography Open Database and relaxing it with the learned potential PET-OMat"}, "values": {"sites": {"Ga": {"Vzz_1e21_V_per_m2": -14.6, "asymmetry": 0.0, "Vzz_axis": "along c", "isotope": "69Ga", "quadrupole_coupling_size_MHz": 60.4, "highest_NQR_line_MHz": 30.2}, "Ti1": {"Vzz_1e21_V_per_m2": -0.45, "asymmetry": 0.0, "isotope": "49Ti", "quadrupole_coupling_size_MHz": 2.66, "highest_NQR_line_MHz": 0.571}, "Ti2": {"Vzz_1e21_V_per_m2": 0.85, "asymmetry": 0.0, "isotope": "49Ti", "quadrupole_coupling_size_MHz": 5.1, "highest_NQR_line_MHz": 1.09}, "Ti3": {"Vzz_1e21_V_per_m2": 1.14, "asymmetry": 0.0, "isotope": "49Ti", "quadrupole_coupling_size_MHz": 6.83, "highest_NQR_line_MHz": 1.46}, "N1": {"Vzz_1e21_V_per_m2": 0.19, "asymmetry": 0.0, "isotope": "14N", "quadrupole_coupling_size_MHz": 0.092, "highest_NQR_line_MHz": 0.069}, "N2": {"Vzz_1e21_V_per_m2": 0.16, "asymmetry": 0.0, "isotope": "14N", "quadrupole_coupling_size_MHz": 0.079, "highest_NQR_line_MHz": 0.059}}}, "ground_state": {"method": "r²SCAN", "program": "dft", "energy_above_hull_meV_per_atom": 13, "magnetic_order": "none"}, "notes_on_the_results": {"notes": ["By Löwdin's projections, Ga's p orbital along the axis of Vzz holds 1.08 electrons, and the two across it 0.67 each on average. These counts move charge from anions to cations, so they compare only between sites with like neighbours, and to about 0.03 electron. In our tests such counts followed large changes of a gradient, but not always those of about 10%.", "At Ti1, Ti2, Ti3, N1 and N2, a coarser mesh of k-points may change the gradient by up to a quarter, or by 0.04 × 10²¹ V/m² where it is small."]}, "run_times": {"this_property": ["r²SCAN single point with electric field gradients, 2 runs (10 atoms): 10 s (1,728 k-points) and 27 s (3,698 k-points) on 16 vCPUs (AMD EPYC).", "r²SCAN single point (10 atoms, 968 k-points): 32 s on 4 vCPUs (AMD EPYC).", "Together these used 12 vCPU-minutes."]}}